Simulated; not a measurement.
{"formula": "BaCu3F9", "space_group": "Amm2", "property": "effective masses", "method": {"name": "r²SCAN without spin–orbit coupling or phonons, as the bare bands' conductivity masses, averaged over each edge's carriers at 300 K", "program": "The DFT code and BoltzTraP2 26.3.1"}, "notes": ["A carrier's mass is the harmonic mean over directions.", "The distance to the next band is the least at one k-point, among the states within 0.1 eV of the edge.", "The moments are held in their order, which a real crystal may have lost at 300 K. Another order, even of nearly the same energy, can halve or double a heavy mass.", "The remaining notes are on the crystal's structure and ground state.", "r²SCAN can choose the wrong magnetic order, or give one to a crystal that really has none."], "caution": "Some of these results are doubtful; see the notes after them.", "structure": {"cell": {"a": 3.815, "b": 13.177, "c": 7.104}, "sites": [["Ba", "2a", 0, 0, 0], ["Cu", "2b", 0.5, 0, 0.4287], ["Cu", "4e", 0.5, 0.2481, 0.6727], ["F", "2a", 0, 0, 0.4033], ["F", "4d", 0, 0.2422, 0.1737], ["F", "4e", 0.5, 0.0917, 0.2058], ["F", "4e", 0.5, 0.0978, 0.6214], ["F", "4e", 0.5, 0.198, 0.9224]], "relaxed_in": "r²SCAN", "starting_structure": "a calculated one from the Alexandria database"}, "values": {"electron_mass_mₑ": 5.2, "electron_masses_by_direction_mₑ": {"along a": 2.6, "along b": 9.2, "along c": 13}, "electron_density_of_states_mass_mₑ": 6.9, "effective_density_of_conduction_states_at_300_K_per_cm3": 4.5e+20, "distance_to_the_next_conduction_band_of_its_spin_eV": 0.08, "hole_mass_mₑ": 2.4, "hole_masses_by_direction_mₑ": {"along b": 1.0, "along a": 7.8, "along c": 8.3}, "hole_density_of_states_mass_mₑ": 4.9, "effective_density_of_valence_states_at_300_K_per_cm3": 2.7e+20, "distance_to_the_next_valence_band_of_its_spin_eV": 0.14}, "ground_state": {"method": "r²SCAN", "program": "dft", "energy_above_hull_meV_per_atom": 99, "magnetic_order": "antiferromagnetic"}, "notes_on_the_results": {"notes": ["The gap of these bands, 0.40 eV, is well under HSE06's, 1.09, but HSE06 can overstate the gaps of such compounds, so either may be the nearer.", "The real crystal may be a metal, without these band edges.", "The magnetic cell is twice as large as the crystal's primitive cell. That folds the bands, so the next band can be the same one, brought from another wavevector.", "The remaining notes are on the crystal's structure and ground state.", "The crystal's relaxation began in space group P6/mmm with 13 atoms in the primitive cell, and didn't keep that symmetry.", "Against the structure on which the magnetic orders were first compared, the lowest one's relaxation strains the crystal by up to 5.3% and shifts atoms by up to 0.54 Å.", "Without a U, the gap in r²SCAN of a compound with moments on an open d shell can be several times too narrow."], "on_the_method": {"known_error": "We have no test on magnets or on bands as narrow as its electrons', whose masses depend strongly on the functional, and whose real carriers often hop as small polarons."}}, "run_times": {"this_property": ["r²SCAN single point with band energies, 6 runs (26 atoms, 135 k-points, spin-polarised): from 24 s (bands at 1 k-point) to 4.2 min (bands at 320 k-points) on 16 vCPUs (AMD EPYC), summing to 15 min.", "BoltzTraP2, band interpolation and Boltzmann transport (26 atoms, 10 bands, 451 irreducible k-points): 5 s on 4 vCPUs (Intel Xeon).", "Together these used 4.1 vCPU-hours."]}}